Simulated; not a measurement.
{"formula": "Ca3SbP", "space_group": "Pmma", "property": "plasma frequency and Fermi velocity", "method": {"name": "r²SCAN+rVV10", "program": "The DFT code and BoltzTraP2 26.3.1", "known_error": "In our tests on 28 metals, its plasma frequencies missed the measured ones by 13% in the median and were mostly too high, most of all in the magnets Fe and FeSn, at 1.7 and 2.6 times the measured."}, "notes": ["BoltzTraP2 interpolated the bands from 15900 irreducible k-points. The sums over the Fermi surface are at 300 K, without spin–orbit coupling. The plasma frequency is Drude's, unscreened. All electrons are taken to have one mean free path λ, which isn't calculated. Correlations that make electrons heavier are left out."], "caution": "Some of these results are doubtful; see the notes after them.", "values": {"plasma_frequency_eV": 0.33, "rms_fermi_velocity_1e5_m_per_s": 2.44, "resistivity_times_mean_free_path_1e-16_ohm_m2": null, "lowest_plasma_frequency_eV": 0.18, "highest_plasma_frequency_eV": 0.39, "resistivity_times_mean_free_path_along_best_axis_1e-16_ohm_m2": 943, "resistivity_times_mean_free_path_along_worst_axis_1e-16_ohm_m2": null}, "structure": {"cell": {"a": 6.565, "b": 5.324, "c": 8.377}, "sites": [["Ca", "2a", 0, 0, 0], ["Ca", "2e", 0.25, 0, 0.3771], ["Ca", "2f", 0.25, 0.5, 0.7659], ["Sb", "2f", 0.25, 0.5, 0.162], ["P", "2e", 0.25, 0, 0.7061]], "relaxed_in": "r²SCAN+rVV10", "starting_structure": "a calculated one from the Alexandria database"}, "ground_state": {"method": "r²SCAN+rVV10", "program": "dft", "energy_above_hull_meV_per_atom": 57, "magnetic_order": "none"}, "notes_on_the_results": {"notes": ["The plasma frequency is 0.39 eV along a, 0.38 along b and 0.18 along c, with a root mean square of 0.33. On their own k-mesh, these sums have 0.020 states per eV and atom at the Fermi level.", "The resistivity times λ is 943 × 10⁻¹⁶ Ω m² along b, 944 along a and 3100 along c, with a harmonic mean of 1200. A product of over 999 isn't given as a value, since it is only rough, and the k-mesh's noise can make it far too low.", "A plasma frequency under 0.2 eV may be mostly the k-mesh's noise.", "In this method it has few carriers, whose number rests on a slight overlap of the bands, so these figures are only rough.", "The remaining notes are on the crystal's structure and ground state.", "The crystal lies 57 meV per atom above another structure of this formula, one from Alexandria in space group Pnma.", "The ground state's bands, in r²SCAN+rVV10, touch or overlap only slightly, and that functional can close a real gap."]}, "run_times": {"this_property": ["r²SCAN+rVV10 single point with band energies, 21 runs (10 atoms, 160 k-points): from 11 s (bands at 140 k-points) to 1.7 min (bands at 2,160 k-points) on 16 vCPUs, summing to 16 min.", "BoltzTraP2, band interpolation and Boltzmann transport, 5 runs (10 atoms, 2 bands): from 3 s (54 irreducible k-points) to 28 s (2,160 irreducible k-points) on 4 vCPUs (AMD EPYC), summing to 42 s.", "BoltzTraP2, band interpolation and Boltzmann transport, 2 runs (10 atoms, 2 bands): 1.8 min (5,796 irreducible k-points) and 17 min (15,900 irreducible k-points) on 32 vCPUs (Intel Xeon).", "Together these used 14 vCPU-hours."]}}